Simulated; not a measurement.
{"formula": "Sm2USe5", "space_group": "Pnma", "property": "effective masses", "method": {"name": "r²SCAN+rVV10 without spin–orbit coupling or phonons, as the bare bands' conductivity masses, averaged over each edge's carriers at 300 K", "program": "Our DFT code and BoltzTraP2 26.3.1", "known_error": "We have no test on magnets or on f bands, whose masses depend strongly on the functional."}, "notes": ["A carrier's mass is the harmonic mean over directions.", "The distance to the next band is the least at one k-point, among the states within 0.1 eV of the edge.", "Real 4f levels, which are left out, can lie within the gap, and then take the place of a band edge.", "The moments are held in their order, which a real crystal may have lost at 300 K. Another order, even of nearly the same energy, can halve or double a heavy mass.", "Values are capped at 50 mₑ. A heavier mass is only rough, and the interpolation's noise can make it far too light.", "In reality an actinide's 5f bands are much changed by spin–orbit coupling and by correlation, which are left out, so the figures for any edge that is made of them are only a rough guide.", "The remaining notes are on the crystal's structure and ground state.", "Sm is calculated as trivalent, with its 4f electrons held in the core, so their moment and levels are left out. Its PAW file is pslibrary's, regenerated with an added f projector that was set by agreement with VASP.", "Sm's empty 4f level may really lie below the conduction band, and narrow the gap.", "A partly filled 5f shell has several states in r²SCAN, and a calculation can end in one that is up to 0.1 eV per atom above the lowest, with another gap and another ranking of the magnetic orders.", "The ground state's moments on uranium are the spins alone, without the orbital moments that spin–orbit coupling brings. The real moments on uranium, and their order, may be quite different, or they may vanish.", "r²SCAN puts the filled 5f levels of uranium too high and the empty ones too low, so the real gap may be much wider than r²SCAN's.", "r²SCAN+rVV10 can choose the wrong magnetic order, or give one to a crystal that really has none."], "caution": "Some of these results are doubtful; see the notes after them.", "structure": {"cell": {"a": 12.286, "b": 8.355, "c": 7.798}, "sites": [["Sm", "8d", 0.1788, 0.0019, 0.0188], ["U", "4c", 0.4893, 0.25, 0.0783], ["Se", "4c", 0.2165, 0.25, 0.2991], ["Se", "4c", 0.3166, 0.25, 0.8258], ["Se", "4c", 0.5, 0.25, 0.4613], ["Se", "8d", 0.0981, 0.0455, 0.6631]], "relaxed_in": "r²SCAN+rVV10", "starting_structure": "a calculated one from the Materials Project"}, "values": {"electron_mass_mₑ": 1.5, "electron_masses_by_direction_mₑ": {"along b": 0.98, "along a": 1.7, "along c": 2.3}, "electron_density_of_states_mass_mₑ": 1.3, "effective_density_of_conduction_states_at_300_K_per_cm3": 3.5e+19, "conduction_bottom_at": "Γ", "distance_to_the_next_conduction_band_of_its_spin_eV": 0.29, "hole_mass_mₑ": 1.8, "hole_masses_by_direction_mₑ": {"along b": 0.68, "along c": 4.7, "along a": "over 50"}, "hole_density_of_states_mass_mₑ": 2.8, "effective_density_of_valence_states_at_300_K_per_cm3": 1.2e+20, "valence_top_at": "Γ", "distance_to_the_next_valence_band_of_its_spin_eV": 0.24}, "ground_state": {"method": "r²SCAN+rVV10", "program": "our DFT code", "energy_above_hull_meV_per_atom": 0, "magnetic_order_without_4f_moments": "antiferromagnetic", "kind_of_order_is_decided_in_this_method": false}, "notes_on_the_results": {"notes": ["Holes, whose edge lies at Γ: 0.68 mₑ along b, 4.74 along c and 350 along a, with a harmonic mean of 1.78. Their density-of-states mass, with all bands and valleys, is 2.79 mₑ. At the edge's own wavevector, the next band of its spin lies 0.36 eV lower. Among the states within 0.1 eV of the edge, that vertical distance falls to about 0.24 eV.", "The gap of these bands, 0.28 eV, is well under HSE06's, 1.44, so their edges may be other states than the real ones, or have other shapes.", "The remaining notes are on the crystal's structure and ground state.", "The magnetic order is undecided, since the lowest states are too close to rank with confidence.", "The gap depends on the order: in r²SCAN+rVV10 and on the same k-points, another state, with a net moment of 2.0 μB per formula unit, has a gap that is 0.09 eV narrower.", "A further run in VASP shows that spin–orbit coupling may open, close or invert a gap in the ground state."]}, "run_times": {"this_property": ["Our DFT code, r²SCAN+rVV10 single point with band energies, 5 runs (32 atoms, 75 k-points, spin-polarised): from 1.9 min (bands at 26 k-points) to 5.8 min (bands at 320 k-points) on 16 vCPUs (AMD EPYC), summing to 22 min.", "BoltzTraP2, band interpolation and Boltzmann transport (32 atoms, 18 bands, 392 irreducible k-points): 4 s on 4 vCPUs (Intel Xeon).", "Together these used 5.9 vCPU-hours."]}}